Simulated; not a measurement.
{"formula": "La3BO3N2", "space_group": "Pnma", "property": "lattice thermal conductivity", "of": {"temperature_K": 600}, "method": {"name": "the phonons' Boltzmann equation with three-phonon, four-phonon and isotope scattering, and wave-like tunnelling between branches, on forces from r²SCAN", "program": "The DFT code, phono3py 4.13 and FourPhonon 1.3, with our own scripts for the force constants", "known_error": "In our test of r²SCAN near 300 K on 7 crystals with such strongly damped phonons, it was typically a factor of 1.4 from the measured value, and mostly too low."}, "notes": ["The crystal is taken as perfectly ordered, and any mixing of its elements on one kind of site, as in a solid solution, would usually lower the conductivity, and greatly if their masses differ widely.", "The conductivity is a mean over directions, for the perfect lattice as it is at 0 K, whether or not that survives to this temperature.", "The force constants were fitted to the forces in 40 randomly displaced supercells, with Born charges found by perturbation theory with r²SCAN.", "The strongest bonds set the cubic forces' share, which says little of a loosely held atom.", "The carriers' medians are weighted by the heat that each mode carries, and that of the free path needn't be the product of the other two. These medians follow whichever modes still carry the heat, so more scattering can raise them.", "Branches are counted from the lowest at each wavevector.", "The phonons' mesh has 99 wavevectors, and a listed mode's share of the heat is that of all its equivalent wavevectors together. The modes nearest Γ also stand for the longer waves that the mesh misses, so their shares, and those of the lowest frequencies, depend on the mesh. The four-phonon rates are sampled at random, so the lifetime and share of a mode that is scattered mostly that way can be far off.", "Tunnelling between branches is in the conductivity, and is left out of the shares of the heat and of the medians.", "An element's sites are numbered in the order in which the structure lists them.", "Wavevectors q are in the reciprocal axes of the conventional cell.", "The remaining notes are on the crystal's structure and ground state.", "The gap in r²SCAN is typically 20 to 30% too narrow, by our tests."], "caution": "Some of these results are doubtful; see the notes after them.", "structure": {"cell": {"a": 12.721, "b": 3.706, "c": 11.029}, "sites": [["La", "4c", 0.1146, 0.25, 0.1101], ["La", "4c", 0.1275, 0.25, 0.7253], ["La", "4c", 0.3844, 0.25, 0.9172], ["B", "4c", 0.2902, 0.25, 0.4181], ["O", "4c", 0.4032, 0.25, 0.4211], ["O", "4c", 0.4464, 0.25, 0.7102], ["O", "4c", 0.4668, 0.25, 0.1102], ["N", "4c", 0.2329, 0.25, 0.5319], ["N", "4c", 0.2384, 0.25, 0.3002]], "relaxed_in": "r²SCAN", "starting_structure": "a calculated one from the Materials Project"}, "values": {"conductivity_W_per_m_K": 1.7, "conductivity_by_axis_W_per_m_K": {"a": 1.6, "b": 2.0, "c": 1.5}, "isotopically_pure_conductivity_W_per_m_K": 1.7, "conductivity_in_100_nm_grains_W_per_m_K": 1.6, "conductivity_by_axis_within_one_100_nm_grain_W_per_m_K": {"a": 1.4, "b": 1.9, "c": 1.4}, "frequency_below_which_heat_is_carried_in_100_nm_grains_cm-1": {"50%": 66, "90%": 352}, "percent_of_heat_by_the_lowest_three_branches_in_100_nm_grains": 42, "lattice_thermal_diffusivity_mm2_per_s": 0.64, "isochoric_heat_capacity_MJ_per_m3_K": 2.62, "heat_carriers": {"median_free_path_nm": 6.0, "median_speed_km_per_s": 2.5, "median_lifetime_ps": 2.3, "percent_of_heat_capacity_that_carries_half_the_heat": 1.0}, "frequency_below_which_heat_is_carried_cm-1": {"50%": 60, "90%": 326}, "percent_of_heat_by_frequency_cm-1": {"0 to 50": 41, "50 to 100": 29, "100 to 150": 14, "150 to 200": 3, "200 to 250": 1, "250 to 300": 1, "300 to 350": 2, "350 to 400": 1, "400 to 450": 3, "450 to 500": 1, "over 500": 4}, "percent_of_heat_by_branch": {"1": 14, "2": 23, "3": 7, "4": 12, "5": 4, "6": 1, "7 to 108": 38}, "modes_that_carry_the_most_heat": [{"branch": 4, "at": "q = (1/3, 0, 0)", "equivalent_wavevectors": 2, "frequency_cm-1": 48, "speed_km_per_s": 5.3, "lifetime_ps": 7.3, "percent_of_heat": 5.7}, {"branch": 3, "at": "q = (0, 1/11, 0)", "equivalent_wavevectors": 2, "frequency_cm-1": 47, "speed_km_per_s": 5.4, "lifetime_ps": 6.2, "percent_of_heat": 4.1}, {"branch": 2, "at": "q = (1/3, 0, 0)", "equivalent_wavevectors": 2, "frequency_cm-1": 30, "speed_km_per_s": 3.3, "lifetime_ps": 13, "percent_of_heat": 3.8}, {"branch": 2, "at": "q = (0, 1/11, 1/3)", "equivalent_wavevectors": 4, "frequency_cm-1": 42, "speed_km_per_s": 3.0, "lifetime_ps": 8.5, "percent_of_heat": 3.8}, {"branch": 4, "at": "q = (0, 0, 1/3)", "equivalent_wavevectors": 2, "frequency_cm-1": 57, "speed_km_per_s": 5.2, "lifetime_ps": 3.8, "percent_of_heat": 3.3}, {"branch": 2, "at": "q = (0, 0, 1/3)", "equivalent_wavevectors": 2, "frequency_cm-1": 33, "speed_km_per_s": 3.2, "lifetime_ps": 9.8, "percent_of_heat": 3.2}, {"branch": 2, "at": "q = (1/3, 1/11, 1/3)", "equivalent_wavevectors": 8, "frequency_cm-1": 49, "speed_km_per_s": 3.0, "lifetime_ps": 4.1, "percent_of_heat": 3.2}, {"branch": 1, "at": "q = (1/3, 1/11, 0)", "equivalent_wavevectors": 4, "frequency_cm-1": 36, "speed_km_per_s": 2.9, "lifetime_ps": 7.9, "percent_of_heat": 2.9}], "heat_capacity_weighted_anharmonic_linewidth_percent_of_frequency": 5.9, "cubic_forces_at_classical_thermal_displacements_percent_of_harmonic": 19, "four_phonon_percent_of_heat_carrying_phonons_scattering": 15, "tunnelling_percent_of_conductivity": 34}, "ground_state": {"method": "r²SCAN", "program": "dft", "energy_above_hull_meV_per_atom": 7, "magnetic_order": "none"}, "notes_on_the_results": {"notes": ["The conductivity would be 14% higher without four-phonon scattering, and unchanged in the relaxation-time approximation.", "Our own correction for the longest sound waves, which phono3py's mesh samples poorly, gives 11% of the conductivity.", "The grains' walls are taken to scatter every phonon. The conductivity in grains includes 0.57 W/(m K) of tunnelling, which was calculated again with the walls' scattering added to the modes' widths. The values by axis within one grain include tunnelling.", "Tunnelling isn't calculated again for the mean values without four-phonon scattering and with one isotope of each element, but is held at 0.57 W/(m K).", "By the fitted force constants, the lowest optical mode at Γ is 54 cm⁻¹, moving the atoms mostly along b, with 93% of its kinetic energy on La (56% on La2 and 30% on La3); and the lowest mode of the waves that double the cell, at q = (1/2, 0, 0), is 32 cm⁻¹, moving the atoms mostly along b, with 85% of its kinetic energy on La (32% on La2 and 28% on La3). Under 40 cm⁻¹ the fit can be off by tens of cm⁻¹, and can hide a weak instability. A mode can be low because its atoms are heavy, so these shares needn't show which atom is held most loosely.", "At 600 K its phonons are strongly damped. Heat then also shifts their frequencies, which is left out, and can change the value by a third or more.", "A separate calculation of its harmonic spectrum, by frozen waves, found no imaginary mode at its own wavevectors."]}, "run_times": {"this_property": ["Drawing of randomly displaced supercells: 2 s on 4 vCPUs (AMD EPYC).", "r²SCAN single point, 44 runs: from 25 s (108 atoms, 5 k-points) to 3.3 min (180 atoms, 12 k-points) on 16 vCPUs (AMD EPYC), summing to 48 min.", "r²SCAN DFPT permittivity and Born charges with their ground state (36 atoms, 60 k-points, further k-points of its own for the field's response): 4.1 min on 16 vCPUs (AMD EPYC).", "phono3py and FourPhonon, phonon Boltzmann transport with three-phonon scattering and randomly sampled four-phonon processes, after a fit of force constants to given forces (36 atoms, 99 three-phonon q-points): 5.9 min on 16 vCPUs (Intel Xeon).", "Together these used 15 vCPU-hours."]}}